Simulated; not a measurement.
{"formula": "Ho2Mn12P7", "space_group": "P-6", "property": "orbital make-up of the electronic states", "method": {"name": "r²SCAN, with Löwdin's projections of the states", "program": "our DFT code", "known_error": "In our tests on 61 crystals, our DFT code and VASP agreed within 0.05 eV on a centre and 1 point on a share nine times in ten, but another choice of orbitals often changes a share by 10 to 60% of itself, and typically moves a centre by 0.1 eV, or by 0.3 for an early metal's d and 0.7 for a metal's p."}, "notes": ["Our DFT code projects the states on free atoms' orbitals, made orthogonal by Löwdin's method, and our own script averages over energy, so counts and shares are approximate.", "A shell's centre is the mean energy of the middle 80% of its filled states, over all its element's atoms, and its marks are the means around their 10% and 90% points. Its count includes its share of the bonds, so a formally empty shell has one too.", "Energies are from the Fermi level, and states are counted down to −12 eV, or −17 for Ho 5d and P 3p. A shell may have gaps between its marks, so its centre is a mean and needn't be a level. Weight in a distant band can pull a mark far out, and the centre too.", "Densities of states are of both spins, and are converged to about 5%, except beside narrow peaks and in dips. Those at the Fermi level are averaged over about 0.1 eV, so beside a steep edge they take in its tail.", "The rest of the states lies in shells that aren't named, such as most elements' outer s, or in no orbital, as between the atoms. Most metals' empty p shells aren't projected on, so their neighbours' counts and shares take in part of that weight.", "The d shell of Ho is wide enough to take in part of the neighbours' states, so its weight in the filled states and at the Fermi level can be too high.", "The remaining notes are on the crystal's structure and ground state.", "Ho is calculated as trivalent, with its 4f electrons held in the core, so their moment and levels are left out. Its PAW file is pslibrary's, regenerated with an added f projector that was set by agreement with VASP.", "r²SCAN can give a metal moments that are too large, or that the real one lacks, and can choose the wrong order.", "r²SCAN's large moments on Mn made several metals' volumes over 5% too large in our tests."], "caution": "The crystal's structure or ground state is in some doubt; see the notes after the results.", "values": {"filled_shells": {"Ho 5d": {"electrons_per_atom": 2.5, "centre_eV": -3.42, "lower_mark_eV": null, "upper_mark_eV": -0.6}, "Mn 3d": {"electrons_per_atom": 5.8, "centre_eV": -2.76, "lower_mark_eV": -5.1, "upper_mark_eV": -0.8}, "P 3p": {"electrons_per_atom": 4.0, "centre_eV": -4.81, "lower_mark_eV": -6.7, "upper_mark_eV": -1.8}}, "states_at_the_fermi_level_per_eV_per_atom": 0.54, "mean_states_per_eV_per_atom_in_ranges_from_the_fermi_level": {"−1.5 to 0 eV": 0.64, "−0.3 to 0 eV": 0.52, "0 to 0.3 eV": 0.53, "0 to 1.5 eV": 0.61}, "shares_at_the_fermi_level_percent": {"Mn 3d": 74, "Ho 5d": 8, "P 3p": 7, "the rest": 11}, "states_at_the_fermi_level_per_eV_per_atom_of_its_element": {"Ho 5d": 0.47, "Mn 3d": 0.7, "P 3p": 0.1}}, "structure": {"cell": {"a": 9.625, "c": 3.663}, "sites": [["Ho", "1a", 0, 0, 0], ["Ho", "1d", "1/3", "2/3", 0.5], ["Mn", "3j", 0.0987, 0.3821, 0], ["Mn", "3j", 0.3915, 0.2179, 0], ["Mn", "3k", 0.0514, 0.7648, 0.5], ["Mn", "3k", 0.5352, 0.1043, 0.5], ["P", "1e", "2/3", "1/3", 0], ["P", "3j", 0.0838, 0.6209, 0], ["P", "3k", 0.2478, 0.0444, 0.5]], "relaxed_in": "r²SCAN", "starting_structure": "a calculated one from the Materials Project"}, "ground_state": {"method": "r²SCAN", "program": "our DFT code", "energy_above_hull_meV_per_atom": 0, "magnetic_order_without_4f_moments": "antiferromagnetic"}, "notes_on_the_results": {"notes": ["Part of Ho 5d lies far down, among the s bands, which pull its lower mark down to −9.7 eV, so that isn't given as a value.", "Within 1.5 eV of the Fermi level the density of states, per eV and atom and averaged over about 0.1 eV, is highest (0.88) at the upper end of that range. Within 1.5 eV of the Fermi level it is lowest (0.45) at −0.35 eV.", "The remaining notes are on the crystal's structure and ground state.", "A non-collinear magnetic order, of which none was calculated, is likely to be lower.", "In its magnetic order, a distortion strains the crystal by up to 0.3% and shifts atoms by up to 0.04 Å, which is averaged out in the structure that is given."]}, "run_times": {"this_property": ["Our DFT code, r²SCAN single point with density of states (42 atoms, 120 k-points, 504-point k-mesh for the density of states, spin-polarised): 26 min on 16 vCPUs (AMD EPYC)."]}}